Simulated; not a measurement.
{"material": "Nb3Ga2", "space_group": "P4/mbm (127)", "method": "Plane-wave PAW DFT in our DFT code, on a perfect, fully ordered crystal, which may really be disordered, or stable only at another pressure or temperature. The main method, r²SCAN, relaxed it at 0 K within its space group, and searched its primitive cell for a lower electronic or magnetic state. Its Fermi surface is in r²SCAN, PBEsol, LAK (the meta-GGA of Lebeda, Aschebrock and Kümmel), HSE06 and r²SCAN with spin–orbit coupling, all from that structure and any moments, with no further search. Spin–orbit coupling is left out unless it's named. The interpolated bands were cut into sheets at a row of energies, for a thermal mean at 295 K, and Chambers's formula was summed over the electrons' semiclassical orbits on them, without magnetic breakdown. Except in any section on phonons, the scattering isn't calculated. Every state is assumed to have either the same mean free path λ or the same relaxation time, whose size then cancels from the weak-field Hall coefficient. In r²SCAN, PBEsol and r²SCAN with spin–orbit coupling the sheets are the program's coarser ones, since the run with the usual ones failed. The Hall tensors for assumed scattering in r²SCAN, PBEsol and r²SCAN with spin–orbit coupling, at 295 K, and any bands' parts of them, come instead from further runs, in which our own code summed the weak-field limit of Chambers's formula over the sheets' triangles, with no orbits. Those sheets were cut at the usual accuracy, though in r²SCAN, PBEsol and r²SCAN with spin–orbit coupling without the program's optional refinement.", "definitions": "The Hall tensor R is that of E = (R B) × J, and is negative for electrons. Its mean is a third of its trace. The Hall density is 1/|eR|, from that mean, and counts the carriers only for a single round pocket. ρλ is the resistivity times an equal path, and its mean is that of the mean conductivity. The Hall mobility is the size of the mean R over the mean resistivity, so in an anisotropic metal it mixes directions. It's left out where the anisotropy is extreme, or puts it above the mobility for every choice of axes. The ballistic conductance is per area of the named plane. x lies along a, y in the plane of a and b, and z at right angles to both.", "tests": "Our tests, as shares of a Hall tensor's largest component (or of 0.5e-10 m³/C, if that is more), for assumed scattering: in the main method, finer meshes and sheets moved about 4,000 metals' tensors at 0 K by a median 0.3%, about one in 100 by over 10%, and the worst by 56%. Our own sum over the triangles stands in for the orbits where the usual sheets failed, where ρλ differs over tenfold between directions, or where the tensors at 0 and 295 K lie very far apart. In PBEsol, VASP with BoltzTraP2 repeated 131 cells of up to 8 atoms within a median 2.5% for equal paths and 5% for equal times, though a tenth were over about 20% off, and the worst 73%. The finer settings moved the mean transverse magnetoresistance at 100 T nm by a median 0.3% of itself and up to 20%, where it's over 0.001%. HSE06's k-mesh is twice as coarse as the others', and neither it nor the phonons' meshes were tested.", "lab_check": "Our Hall coefficients missed their lab check, which was fixed beforehand for equal paths. In 15 nonmagnetic compounds at room temperature, two of them silicides and none an aluminide, the main method's differed from the measured ones by a median 59%, with one sign wrong, and 5 of 14 elements' signs were wrong too. For equal times the compounds' differed by 57%, with no sign wrong. With the phonons' own scattering they differed by 39%, with no sign wrong, in the 14 that gave a value. Most of the measurements are of films or were read off figures, and three doubtful ones were left out. Other studies of three of our worst misses, which we looked for only afterwards, differ from those used by up to tenfold and lie nearer to ours, so these figures may overstate our errors up to twofold.", "series": ["The Ga–Nb system: Hall coefficients", "Crystals in P4/mbm with 2+4 Nb and 4 X in the primitive cell: Hall coefficients"], "doubts": ["Some of these results are doubtful; see the notes after them."], "with_the_phonons'_scattering": "Its phonons weren't calculated, so its stability is unchecked too.", "Hall_coefficient_at_295_K_for_assumed_scattering_1e-10_m3_C": {"r²SCAN": {"equal_mean_free_paths": {"field along a": 6.08, "field along c": -3.45, "mean": 2.9}, "equal_relaxation_times": {"field along a": 3.97, "field along c": -1.31, "mean": 2.21}}, "PBEsol": {"equal_mean_free_paths": {"field along a": 5.71, "field along c": -3.17, "mean": 2.75}, "equal_relaxation_times": {"field along a": 3.83, "field along c": -1.38, "mean": 2.1}}, "LAK": {"equal_mean_free_paths": {"field along a": 6.26, "field along c": -3.54, "mean": 2.99}, "equal_relaxation_times": {"field along a": 4.04, "field along c": -1.28, "mean": 2.27}}, "HSE06": {"equal_mean_free_paths": {"field along a": 6.29, "field along c": -3.77, "mean": 2.93}, "equal_relaxation_times": {"field along a": 3.97, "field along c": -0.697, "mean": 2.41}}, "r²SCAN with spin–orbit coupling": {"equal_mean_free_paths": {"field along a": 6.27, "field along c": -3.66, "mean": 2.96}, "equal_relaxation_times": {"field along a": 3.96, "field along c": -1.29, "mean": 2.21}}}, "its_mean_for_equal_paths": {"sign": "All 5 methods with a value have it positive, though they share that assumption.", "range_across_methods_1e-10_m3_C": 0.24, "as_percent_of_their_mean_size": 8.3}, "from_that_mean": {"r²SCAN": {"sign": "as of holes", "Hall_density_1e22_per_cm3": 2.15, "Hall_density_per_atom": 0.36, "Hall_mobility_for_each_nm_of_path_cm2_V_s": 1.62}, "PBEsol": {"sign": "as of holes", "Hall_density_1e22_per_cm3": 2.27, "Hall_density_per_atom": 0.38, "Hall_mobility_for_each_nm_of_path_cm2_V_s": 1.56}, "LAK": {"sign": "as of holes", "Hall_density_1e22_per_cm3": 2.08, "Hall_density_per_atom": 0.349, "Hall_mobility_for_each_nm_of_path_cm2_V_s": 1.64}, "HSE06": {"sign": "as of holes", "Hall_density_1e22_per_cm3": 2.13, "Hall_density_per_atom": 0.356, "Hall_mobility_for_each_nm_of_path_cm2_V_s": 1.57}, "r²SCAN with spin–orbit coupling": {"sign": "as of holes", "Hall_density_1e22_per_cm3": 2.11, "Hall_density_per_atom": 0.353, "Hall_mobility_for_each_nm_of_path_cm2_V_s": 1.63}}, "by_band_in_r²SCAN_for_equal_paths": {"about": "The bands near the Fermi level, upwards in energy, but for those with next to no part. Two that a screw axis sticks together on a face of the zone count as one.", "bands": [{"percent_of_the_conductivity": 0.2, "part_of_the_mean_Hall_coefficient_1e-10_m3_C": 0.227}, {"percent_of_the_conductivity": 30.8, "part_of_the_mean_Hall_coefficient_1e-10_m3_C": 2.9}, {"percent_of_the_conductivity": 68.7, "part_of_the_mean_Hall_coefficient_1e-10_m3_C": 0.001}, {"percent_of_the_conductivity": 0.2, "part_of_the_mean_Hall_coefficient_1e-10_m3_C": -0.23}]}, "magnetoresistance": {"about": "The rise of the resistivity in a field, in % and to no finer than 0.001, for equal paths. It depends only on the field times the path. A mean is over fields and currents along x, y and z. These values have no lab check.", "transverse_mean": {"r²SCAN": {"100 T nm": 1.5, "1000 T nm": 37.0}, "PBEsol": {"100 T nm": 1.6, "1000 T nm": 37.0}, "LAK": {"100 T nm": 1.5, "1000 T nm": 38.0}, "HSE06": {"100 T nm": 1.4, "1000 T nm": 38.0}, "r²SCAN with spin–orbit coupling": {"100 T nm": 1.7, "1000 T nm": 40.0}}, "longitudinal_mean": {"r²SCAN": {"100 T nm": 0.48, "1000 T nm": 7.1}, "PBEsol": {"100 T nm": 0.53, "1000 T nm": 7.6}, "LAK": {"100 T nm": 0.47, "1000 T nm": 7.2}, "HSE06": {"100 T nm": 0.44, "1000 T nm": 7.4}, "r²SCAN with spin–orbit coupling": {"100 T nm": 0.45, "1000 T nm": 6.2}}, "in_r²SCAN_at_100_T_nm": {"field along x": {"current along x": 0.68, "current along y": 2.0, "current along z": 1.3}, "field along y": {"current along x": 2.0, "current along y": 0.68, "current along z": 1.3}, "field along z": {"current along x": 1.2, "current along y": 1.2, "current along z": 0.086}}}, "Fermi_surface": {"r²SCAN": {"rho_lambda_1e-16_ohm_m2": {"along a": 24.9, "along c": 11.5, "mean": 18.0}, "mean_speed_1e5_m_s": 5.04, "ballistic_conductance_1e15_S_m2": {"(001)": 0.567, "(100)": 0.351, "(110)": 0.334, "(101)": 0.522, "(111)": 0.489}}, "PBEsol": {"rho_lambda_1e-16_ohm_m2": {"along a": 23.9, "along c": 11.5, "mean": 17.6}, "mean_speed_1e5_m_s": 4.79, "ballistic_conductance_1e15_S_m2": {"(001)": 0.57, "(100)": 0.363, "(110)": 0.343, "(101)": 0.527, "(111)": 0.496}}, "LAK": {"rho_lambda_1e-16_ohm_m2": {"along a": 25.9, "along c": 11.5, "mean": 18.3}, "mean_speed_1e5_m_s": 5.13, "ballistic_conductance_1e15_S_m2": {"(001)": 0.564, "(100)": 0.342, "(110)": 0.325, "(101)": 0.517, "(111)": 0.483}}, "HSE06": {"rho_lambda_1e-16_ohm_m2": {"along a": 27.0, "along c": 11.6, "mean": 18.7}, "mean_speed_1e5_m_s": 5.9, "ballistic_conductance_1e15_S_m2": {"(001)": 0.559, "(100)": 0.33, "(110)": 0.314, "(101)": 0.511, "(111)": 0.476}}, "r²SCAN with spin–orbit coupling": {"rho_lambda_1e-16_ohm_m2": {"along a": 25.6, "along c": 11.5, "mean": 18.1}, "mean_speed_1e5_m_s": 4.99, "ballistic_conductance_1e15_S_m2": {"(001)": 0.565, "(100)": 0.343, "(110)": 0.327, "(101)": 0.52, "(111)": 0.487}}}, "at_0_K": {"Hall_coefficient_1e-10_m3_C": {"r²SCAN": {"equal_mean_free_paths": {"field along a": 6.45, "field along c": -3.41, "mean": 3.16}, "equal_relaxation_times": {"field along a": 4.12, "field along c": -1.08, "mean": 2.39}}}, "largest_change_of_a_component_with_finer_meshes_and_sheets_in_r²SCAN": {"equal_mean_free_paths": {"1e-10_m3_C": 0.006, "percent_of_the_largest_component": 0.1}, "equal_relaxation_times": {"1e-10_m3_C": 0.008, "percent_of_the_largest_component": 0.2}}}, "copper_calculated_likewise": {"Hall_coefficient_at_295_K_1e-10_m3_C": {"with_the_phonons'_scattering": {"r²SCAN": -0.399, "PBEsol": -0.389, "RPBE": -0.477}, "equal_mean_free_paths": {"r²SCAN": -0.357, "PBEsol": -0.358, "LAK": -0.35, "HSE06": -0.375}, "equal_relaxation_times": {"r²SCAN": -0.452, "PBEsol": -0.453, "LAK": -0.444, "HSE06": -0.472}}, "transverse_magnetoresistance_at_100_T_nm_percent": {"r²SCAN": 0.027, "PBEsol": 0.027, "LAK": 0.027, "HSE06": 0.028}}, "structure_in_r²SCAN": {"conventional_cell": {"lengths_A": [6.9046, 6.9046, 3.5114], "angles_deg": [90.0, 90.0, 90.0]}, "primitive_vectors_A": [[6.9046, 0.0, 0.0], [0.0, 6.9046, 0.0], [0.0, 0.0, 3.5114]], "fractional_sites": [["Nb", 0.0, 0.0, 0.0], ["Nb", 0.5, 0.5, 0.0], ["Nb", 0.1757, 0.6757, 0.5], ["Nb", 0.8243, 0.3243, 0.5], ["Nb", 0.3243, 0.1757, 0.5], ["Nb", 0.6757, 0.8243, 0.5], ["Ga", 0.3745, 0.8745, 0.0], ["Ga", 0.6255, 0.1255, 0.0], ["Ga", 0.1255, 0.3745, 0.0], ["Ga", 0.8745, 0.6255, 0.0]]}, "notes_on_the_results": {"doubts": ["In HSE06 the program warned of a possible lower state, with a gap or unpaired spins, though true metals can get that warning too. None was searched for.", "In r²SCAN its ρλ differs 2.2-fold between directions, so a polycrystal's Hall coefficient can lie far from this mean."]}, "run_times": ["r²SCAN relaxation of the crystal, with a search for lower electronic states, in our DFT code (10 atoms): 122 s on 32 vCPUs (AMD EPYC 9755).", "r²SCAN Fermi sheets at 295 K, with their orbits in a magnetic field, in our DFT code, in which at least one calculation stopped for want of memory: 56 s on 16 vCPUs (AMD EPYC 9755).", "r²SCAN Fermi sheets at 295 K, with their orbits in a magnetic field, in our DFT code (10 atoms): 40 s on 16 vCPUs (AMD EPYC).", "r²SCAN Fermi sheets at 0 K, with their orbits in a magnetic field, in our DFT code, 2 runs (10 atoms): 34 to 42 s each on 16 vCPUs (AMD EPYC, Intel Xeon).", "PBEsol Fermi sheets at 295 K, with their orbits in a magnetic field, in our DFT code, in which at least one calculation stopped for want of memory: 57 s on 16 vCPUs (AMD EPYC).", "PBEsol Fermi sheets at 295 K, with their orbits in a magnetic field, in our DFT code (10 atoms): 51 s on 16 vCPUs (Intel Xeon).", "LAK Fermi sheets at 295 K, with their orbits in a magnetic field, in our DFT code (10 atoms): 171 s on 16 vCPUs (AMD EPYC).", "HSE06 Fermi sheets at 295 K, with their orbits in a magnetic field, in our DFT code (10 atoms): 329 s on 16 vCPUs (Intel Xeon).", "r²SCAN with spin–orbit coupling Fermi sheets at 295 K, with their orbits in a magnetic field, in our DFT code, in which at least one calculation stopped for want of memory: 174 s on 16 vCPUs (AMD EPYC).", "r²SCAN with spin–orbit coupling Fermi sheets at 295 K, with their orbits in a magnetic field, in our DFT code (10 atoms): 89 s on 16 vCPUs (AMD EPYC 9755).", "r²SCAN Fermi sheets at 295 K, for the sum over their triangles, in our DFT code (10 atoms): 53 s on 16 vCPUs (Intel Xeon).", "PBEsol Fermi sheets at 295 K, for the sum over their triangles, in our DFT code (10 atoms): 33 s on 16 vCPUs (AMD EPYC).", "r²SCAN with spin–orbit coupling Fermi sheets at 295 K, for the sum over their triangles, in our DFT code (10 atoms): 90 s on 16 vCPUs (Intel Xeon)."]}